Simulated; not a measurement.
{"formula": "Ba2Ni2Ge", "space_group": "R-3m", "property": "relaxed structure and formation energy", "method": {"name": "r²SCAN+rVV10", "program": "dft", "known_error": "On layered crystals in our tests, it missed measured formation enthalpies by 0.08 eV per atom and volumes by 1.9% on average. Its competing phases and elements may have used any of our builds. Put on one zero, their energies agreed within 0.13 meV per atom in nine of ten, but about one magnetic run in fifty ended in another state."}, "notes": ["A learned potential took the relaxation's first steps, and DFT finished it. No distortion of lower symmetry was looked for, except any that an order of spins or orbitals brings, so the crystal may be unstable against one.", "The hull is built from a list of measured and predicted phases of these elements, in the same method. Most of those were relaxed by a learned potential and then loosely by DFT, which in a few left the potential's cell as it was.", "In our tests the cohesive energies of 22 transition metals missed by 0.4 eV per atom on average, and a compound carries its elements' errors in proportion.", "The states at the Fermi level are averaged over about 0.1 eV.", "The formation energy is relative to bcc Ba, ferromagnetic fcc Ni and diamond Ge.", "Our list of phases has no other structure of this formula, so none was compared.", "r²SCAN+rVV10 can give a metal moments that are too large, or that the real one lacks, and can choose the wrong order."], "caution": "Some of these results are doubtful; see the notes after them.", "values": {"formation_energy_eV_per_atom": -0.302, "energy_above_hull_meV_per_atom": 95, "cohesive_energy_eV_per_atom": 3.97, "band_gap_eV": 0.0, "states_at_fermi_level_per_eV_per_atom": 0.58, "unenhanced_sommerfeld_coefficient_mJ_per_K2_per_mol_of_atoms": 1.37, "density_g_per_cm3": 5.65, "volume_Å3_per_atom": 27.3, "magnetic_order": "ferromagnetic", "kind_of_order_is_decided_in_this_method": false, "net_moment_μB_per_formula_unit": 1.0, "dimensions_of_bonding": 2, "is_polar": false, "nearest_neighbours_Å": {"Ni–Ge": 2.42, "Ba–Ni": 3.01}, "neighbours": {"Ba": "4 Ni (1 at 3.01 and 3 at 3.25 Å)", "Ni": "3 Ge at 2.42 Å, 3 Ni at 2.52 Å and 4 Ba (1 at 3.01 and 3 at 3.25 Å)", "Ge": "6 Ni at 2.42 Å"}, "shortest_distances_of_other_pairs_Å": {"Ba–Ge": 3.54, "Ba–Ba": 3.99}, "lowest_mixture_of_other_formulas": [{"formula": "Ba2Ge", "space_group": "Pnma", "share_of_atoms": 0.6, "formation_energy_eV_per_atom": -0.662, "structure_is_from": "the Materials Project"}, {"formula": "Ni", "share_of_atoms": 0.4}], "energy_above_that_mixture_meV_per_atom": 95}, "structure": {"cell": {"a": 4.138, "c": 27.609}, "sites": [["Ba", "6c", 0, 0, 0.4277], ["Ni", "6c", 0, 0, 0.3185], ["Ge", "3a", 0, 0, 0]], "relaxed_in": "r²SCAN+rVV10", "before_relaxation": {"source": "a calculated one from the Alexandria database", "space_group": "R-3m", "cell": {"a": 4.198, "c": 28.883}, "sites": [["Ba", "6c", 0, 0, 0.4251], ["Ni", "6c", 0, 0, 0.3187], ["Ge", "3a", 0, 0, 0]]}}, "notes_on_the_results": {"notes": ["The strongest bonds, judged by their lengths, form layers, and the shortest contact between those is Ba–Ba at 3.99 Å.", "The magnetic order is undecided, since a rougher run with opposed spins, which are slight within the atomic spheres, ended near or below parallel spins and wasn't followed up.", "The Ba–Ba contact of 3.99 Å isn't counted as a bond, but is at most 5% longer than the bonds in Ba metal, so the crystal's bonding may well be three-dimensional after all."]}, "run_times": {"relaxation_and_ground_state": ["The learned potential PET-OMat, first guess at the structure, which DFT may not use (5 atoms): 11 s on 4 vCPUs (AMD EPYC).", "r²SCAN+rVV10 single point, 8 runs (5 atoms): from 8 s (338 k-points, light settings) to 34 s (338 k-points, spin-polarised, light settings) on 4 vCPUs (AMD EPYC), summing to 2.2 min.", "r²SCAN+rVV10 single point, 3 runs (10 atoms, spin-polarised, light settings): from 12 s (169 k-points) to 15 s (196 k-points) on 16 vCPUs (AMD EPYC), summing to 41 s.", "r²SCAN+rVV10 relaxation (5 atoms, 338 k-points, spin-polarised, 6 steps): 15 s on 16 vCPUs (AMD EPYC).", "r²SCAN+rVV10 relaxation (5 atoms, 338 k-points, 5 steps): 20 s on 4 vCPUs (AMD EPYC).", "r²SCAN+rVV10 single point with band energies (5 atoms, 722 k-points, bands at 208 k-points, spin-polarised): 18 s on 16 vCPUs (AMD EPYC).", "Together these used 31 vCPU-minutes."]}}